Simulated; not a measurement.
{"formula": "Ag3TeS3Br", "space_group": "R3m", "property": "effective masses", "method": {"name": "r²SCAN+rVV10 without spin–orbit coupling or phonons, as the bare bands' conductivity masses, averaged over each edge's carriers at 300 K", "program": "The DFT code and BoltzTraP2 26.3.1", "known_error": "In our tests against HSE06 with spin–orbit coupling, r²SCAN's mean masses were 8% off for the electrons of 12 semiconductors and 13% off for the holes of nine, which were mostly too light."}, "notes": ["A carrier's mass is the harmonic mean over directions.", "The distance to the next band is the least at one k-point, among the states within 0.1 eV of the edge.", "Spin–orbit coupling on its heavy atoms can change the masses markedly.", "Coordinates of k are in the reciprocal axes of the conventional cell.", "The remaining notes are on the crystal's structure and ground state.", "r²SCAN+rVV10 puts Cu's and Ag's filled d levels too high, so such a compound's gap is typically 0.6 to 1.1 eV too narrow, and can close."], "structure": {"cell": {"a": 7.854, "c": 11.275}, "sites": [["Ag", "9b", 0.1294, 0.8706, 0], ["Te", "3a", 0, 0, 0.6685], ["S", "9b", 0.1513, 0.8487, 0.7754], ["Br", "3a", 0, 0, 0.3316]], "relaxed_in": "r²SCAN+rVV10", "starting_structure": "a calculated one, made by putting other elements into a structure from the Materials Project or the Crystallography Open Database and relaxing it with the learned potential PET-OMat"}, "values": {"electron_mass_mₑ": 0.29, "electron_masses_by_direction_mₑ": {"in the ab plane": 0.25, "along c": 0.44}, "electron_density_of_states_mass_mₑ": 0.28, "effective_density_of_conduction_states_at_300_K_per_cm3": 3.7e+18, "conduction_bottom_at": "Γ", "distance_to_the_next_conduction_band_eV": 0.29, "hole_mass_mₑ": 1.8, "hole_masses_by_direction_mₑ": {"in the ab plane": 2.6, "along c": 1.1}, "hole_density_of_states_mass_mₑ": 1.6, "effective_density_of_valence_states_at_300_K_per_cm3": 5.1e+19, "valence_top_at": "zone-boundary point k = (0, 0, 1.5)", "distance_to_the_next_valence_band_eV": 0.32}, "ground_state": {"method": "r²SCAN+rVV10", "program": "dft", "energy_above_hull_meV_per_atom": 5, "magnetic_order": "none"}, "run_times": {"this_property": ["r²SCAN+rVV10 single point with band energies, 3 runs (8 atoms, 50 k-points): from 17 s (bands at 22 k-points) to 33 s (bands at 88 k-points) on 4 vCPUs (Intel Xeon), summing to 72 s.", "r²SCAN+rVV10 single point with band energies, 3 runs (8 atoms, 50 k-points): from 19 s (bands at 167 k-points) to 34 s (bands at 320 k-points) on 16 vCPUs (Intel Xeon), summing to 74 s.", "BoltzTraP2, band interpolation and Boltzmann transport (8 atoms, 6 bands, 285 irreducible k-points): 21 s on 4 vCPUs (AMD EPYC).", "Together these used 26 vCPU-minutes."]}}